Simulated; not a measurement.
{"material": "amorphous Nd₀.₆Sc₀.₄O₁.₅ on GaN", "family": "amorphous insulators on GaN and silicon carbide", "design": {"channel": "GaN", "host": "Nd", "guest": "Sc", "share": 0.4, "nitrogen": 0}, "what": "one periodic stack of amorphous Nd₀.₆Sc₀.₄O₁.₅ and GaN(0001), with two interfaces", "formula": "Ga120Nd24Sc16H18N120O69", "method": "Quenched from the melt with the learned potential PET-MAD, and partly relaxed in r²SCAN (our DFT code) with the channel's inner planes held. The barriers use this stack's line-up, HSE06 edges for the channel, and dielectric-dependent PBE0 edges for the vibrating glass. The channel is two mirrored halves, whose backs are capped with hydrogen and face each other across a gap.", "check_against_measurements": {"summary": "Barriers for holes were compared with 18 photoemission values from three groups, mostly of simple oxides on GaN. A change of insulator within one group's values was 0.63 eV off, against 1.03 eV for predicting no change, but among the metal oxides alone it was hardly better than predicting no change. Barriers for electrons failed the same check (1.6 eV off, no better than no change), and oxynitrides, the interface's own dipole and the other properties are unchecked.", "properties": {"barrier for holes": {"bar": "missed, with an error in a change of 0.63 eV, where 0.5 was allowed and predicting no change gives 1.03", "least_change_taken_as_resolved": "0.65 eV"}}, "failed": {"barrier for electrons": "an error in a change of 1.63 eV, against a bar of 0.50 and 1.60 for predicting no change"}}, "known_limit": "Against 12 measured cases on GaN and SiC, ten of this method's conduction edges were within about 0.8 eV, as often high as low. MgO's was about 3 eV too low, and that of an oxide of Al and Ti 1.5 eV too high. So a change in the barrier for electrons between insulators was no better than predicting none. Where our DFT code holds a lanthanide's 4f shell in the core, it uses pslibrary's PAW files with an added f projector. That projector was set by agreement with VASP, so a repeat in VASP isn't wholly independent.", "caveats": ["The learned potential treated Nd as La. DFT has Nd with its 4f shell in the core, so the edges leave out any 4f levels.", "By our own rule, a cell is partly crystallised if its cations' strongest Bragg peak is over half a perfect crystal's. Glassy ones have 0.15 to 0.4 of it, and some lie between.", "The hybrid's gaps of these glasses can miss those of real films by about 2 eV either way. Silica's is 9.9 eV against a measured 8.9 (Afanas'ev and Stesmans, 2000), and MgO's barriers on GaN are 2.3 eV for holes and 0.1 for electrons, against a measured 1.2 and 2.8 (Supardan and colleagues, 2019)."], "quench_ps": 13.8, "partly_crystallised": false, "strongest_bragg_peak_of_the_cations": 0.28, "barriers_ev": {"electrons": 0.833, "holes": 1.326}, "r2scan_gap_at_one_k_point_ev": 2.418, "largest_force_left_ev_angstrom": 0.099, "structure_from_learned_potential": {"lattice_angstrom": [[9.567, 5.524, 0.0], [-9.567, 5.524, 0.0], [0.0, 0.0, 45.866]], "sites_fractional": [["Ga", 0.0061, 0.4994, 0.6095], ["Ga", 0.158, 0.8303, 0.6116], ["Ga", 0.9929, 0.9952, 0.6109], ["Ga", 0.1652, 0.33, 0.61], ["Ga", 0.3324, 0.6631, 0.6114], ["Ga", 0.3325, 0.1624, 0.6129], ["Ga", 0.4969, 0.4967, 0.6106], ["Ga", 0.6673, 0.8286, 0.6129], ["Ga", 0.5082, 0.0015, 0.612], ["Ga", 0.6619, 0.3278, 0.6099], ["Ga", 0.826, 0.6535, 0.6117], ["Ga", 0.8351, 0.1718, 0.6127], ["N", 0.1701, 0.6705, 0.5975], ["N", 0.3334, 0.9951, 0.5994], ["N", 0.1642, 0.1605, 0.5981], ["N", 0.3311, 0.4983, 0.597], ["N", 0.5003, 0.8294, 0.5986], ["N", 0.4954, 0.3296, 0.5971], ["N", 0.6656, 0.6629, 0.5976], ["N", 0.8284, 0.9999, 0.5985], ["N", 0.6679, 0.1655, 0.5968], ["N", 0.8342, 0.4935, 0.5973], ["N", 0.9917, 0.827, 0.5976], ["N", 0.0006, 0.331, 0.5964], ["Ga", 0.1677, 0.6677, 0.5548], ["Ga", 0.3338, 0.9996, 0.5559], ["Ga", 0.1667, 0.1657, 0.5553], ["Ga", 0.3332, 0.5001, 0.5547], ["Ga", 0.5003, 0.8329, 0.5556], ["Ga", 0.499, 0.3327, 0.5549], ["Ga", 0.6669, 0.6667, 0.5551], ["Ga", 0.8322, 0.0002, 0.5556], ["Ga", 0.6672, 0.1664, 0.5548], ["Ga", 0.8334, 0.4993, 0.5548], ["Ga", 0.9988, 0.8324, 0.555], ["Ga", 0.9996, 0.3324, 0.5545], ["N", 0.0, 0.5, 0.5412], ["N", 0.1667, 0.8333, 0.5412], ["N", 0.0, 0.0, 0.5412], ["N", 0.1667, 0.3333, 0.5412], ["N", 0.3333, 0.6667, 0.5412], ["N", 0.3333, 0.1667, 0.5412], ["N", 0.5, 0.5, 0.5412], ["N", 0.6667, 0.8333, 0.5412], ["N", 0.5, 0.0, 0.5412], ["N", 0.6667, 0.3333, 0.5412], ["N", 0.8333, 0.6667, 0.5412], ["N", 0.8333, 0.1667, 0.5412], ["Ga", 0.0, 0.5, 0.4985], ["Ga", 0.1667, 0.8333, 0.4985], ["Ga", 0.0, 0.0, 0.4985], ["Ga", 0.1667, 0.3333, 0.4985], ["Ga", 0.3333, 0.6667, 0.4985], ["Ga", 0.3333, 0.1667, 0.4985], ["Ga", 0.5, 0.5, 0.4985], ["Ga", 0.6667, 0.8333, 0.4985], ["Ga", 0.5, 0.0, 0.4985], ["Ga", 0.6667, 0.3333, 0.4985], ["Ga", 0.8333, 0.6667, 0.4985], ["Ga", 0.8333, 0.1667, 0.4985], ["N", 0.1667, 0.6667, 0.4845], ["N", 0.3333, 1.0, 0.4845], ["N", 0.1667, 0.1667, 0.4845], ["N", 0.3333, 0.5, 0.4845], ["N", 0.5, 0.8333, 0.4845], ["N", 0.5, 0.3333, 0.4845], ["N", 0.6667, 0.6667, 0.4845], ["N", 0.8333, 1.0, 0.4845], ["N", 0.6667, 0.1667, 0.4845], ["N", 0.8333, 0.5, 0.4845], ["N", 0.0, 0.8333, 0.4845], ["N", 1.0, 0.3333, 0.4845], ["Ga", 0.1667, 0.6667, 0.4419], ["Ga", 0.3333, 1.0, 0.4419], ["Ga", 0.1667, 0.1667, 0.4419], ["Ga", 0.3333, 0.5, 0.4419], ["Ga", 0.5, 0.8333, 0.4419], ["Ga", 0.5, 0.3333, 0.4419], ["Ga", 0.6667, 0.6667, 0.4419], ["Ga", 0.8333, 1.0, 0.4419], ["Ga", 0.6667, 0.1667, 0.4419], ["Ga", 0.8333, 0.5, 0.4419], ["Ga", 0.0, 0.8333, 0.4419], ["Ga", 1.0, 0.3333, 0.4419], ["N", 0.0, 0.5, 0.4279], ["N", 0.1667, 0.8333, 0.4279], ["N", 0.0, 0.0, 0.4279], ["N", 0.1667, 0.3333, 0.4279], ["N", 0.3333, 0.6667, 0.4279], ["N", 0.3333, 0.1667, 0.4279], ["N", 0.5, 0.5, 0.4279], ["N", 0.6667, 0.8333, 0.4279], ["N", 0.5, 0.0, 0.4279], ["N", 0.6667, 0.3333, 0.4279], ["N", 0.8333, 0.6667, 0.4279], ["N", 0.8333, 0.1667, 0.4279], ["Ga", 0.0, 0.5, 0.3852], ["Ga", 0.1667, 0.8333, 0.3852], ["Ga", 0.0, 0.0, 0.3852], ["Ga", 0.1667, 0.3333, 0.3852], ["Ga", 0.3333, 0.6667, 0.3852], ["Ga", 0.3333, 0.1667, 0.3852], ["Ga", 0.5, 0.5, 0.3852], ["Ga", 0.6667, 0.8333, 0.3852], ["Ga", 0.5, 0.0, 0.3852], ["Ga", 0.6667, 0.3333, 0.3852], ["Ga", 0.8333, 0.6667, 0.3852], ["Ga", 0.8333, 0.1667, 0.3852], ["N", 0.1667, 0.6667, 0.3713], ["N", 0.3333, 1.0, 0.3713], ["N", 0.1667, 0.1667, 0.3713], ["N", 0.3333, 0.5, 0.3713], ["N", 0.5, 0.8333, 0.3713], ["N", 0.5, 0.3333, 0.3713], ["N", 0.6667, 0.6667, 0.3713], ["N", 0.8333, 1.0, 0.3713], ["N", 0.6667, 0.1667, 0.3713], ["N", 0.8333, 0.5, 0.3713], ["N", 0.0, 0.8333, 0.3713], ["N", 1.0, 0.3333, 0.3713], ["H", 0.3333, 1.0, 0.349], ["H", 0.1667, 0.1667, 0.349], ["H", 0.3333, 0.5, 0.349], ["H", 0.5, 0.8333, 0.349], ["H", 0.6667, 0.6667, 0.349], ["H", 0.6667, 0.1667, 0.349], ["H", 0.8333, 0.5, 0.349], ["H", 0.0, 0.8333, 0.349], ["H", 1.0, 0.3333, 0.349], ["Ga", 0.0029, 0.5016, 1.0], ["Ga", 0.1695, 0.8345, 0.0025], ["Ga", 0.9995, 0.999, 0.9993], ["Ga", 0.1667, 0.3356, 0.0101], ["Ga", 0.3345, 0.6687, 0.0019], ["Ga", 0.3328, 0.1667, 0.0], ["Ga", 0.5014, 0.4964, 0.9979], ["Ga", 0.6616, 0.8292, 0.0005], ["Ga", 0.5007, 0.999, 0.9964], ["Ga", 0.6697, 0.3331, 0.9975], ["Ga", 0.8361, 0.6704, 0.0012], ["Ga", 0.8392, 0.168, 0.9985], ["N", 0.1668, 0.666, 0.0153], ["N", 0.3372, 0.003, 0.0138], ["N", 0.1648, 0.1659, 0.0144], ["N", 0.3377, 0.5005, 0.0145], ["N", 0.4995, 0.8365, 0.0144], ["N", 0.5025, 0.3321, 0.013], ["N", 0.6643, 0.6631, 0.014], ["N", 0.8331, 0.9983, 0.0131], ["N", 0.6704, 0.1666, 0.0118], ["N", 0.834, 0.5, 0.0131], ["N", 0.0025, 0.8372, 0.015], ["N", 0.9989, 0.3338, 0.0155], ["Ga", 0.1663, 0.6663, 0.0572], ["Ga", 0.3352, 0.0006, 0.0563], ["Ga", 0.1665, 0.1637, 0.0577], ["Ga", 0.337, 0.5027, 0.0578], ["Ga", 0.5006, 0.8354, 0.0566], ["Ga", 0.5013, 0.3337, 0.0558], ["Ga", 0.6663, 0.6662, 0.0564], ["Ga", 0.8332, 0.9999, 0.056], ["Ga", 0.6665, 0.1664, 0.0552], ["Ga", 0.8327, 0.4994, 0.0561], ["Ga", 0.0002, 0.8337, 0.0571], ["Ga", 0.997, 0.3332, 0.058], ["N", 0.0, 0.5, 0.0706], ["N", 0.1667, 0.8333, 0.0706], ["N", 0.0, 0.0, 0.0706], ["N", 0.1667, 0.3333, 0.0706], ["N", 0.3333, 0.6667, 0.0706], ["N", 0.3333, 0.1667, 0.0706], ["N", 0.5, 0.5, 0.0706], ["N", 0.6667, 0.8333, 0.0706], ["N", 0.5, 0.0, 0.0706], ["N", 0.6667, 0.3333, 0.0706], ["N", 0.8333, 0.6667, 0.0706], ["N", 0.8333, 0.1667, 0.0706], ["Ga", 0.0, 0.5, 0.1132], ["Ga", 0.1667, 0.8333, 0.1132], ["Ga", 0.0, 0.0, 0.1132], ["Ga", 0.1667, 0.3333, 0.1132], ["Ga", 0.3333, 0.6667, 0.1132], ["Ga", 0.3333, 0.1667, 0.1132], ["Ga", 0.5, 0.5, 0.1132], ["Ga", 0.6667, 0.8333, 0.1132], ["Ga", 0.5, 0.0, 0.1132], ["Ga", 0.6667, 0.3333, 0.1132], ["Ga", 0.8333, 0.6667, 0.1132], ["Ga", 0.8333, 0.1667, 0.1132], ["N", 0.1667, 0.6667, 0.1272], ["N", 0.3333, 1.0, 0.1272], ["N", 0.1667, 0.1667, 0.1272], ["N", 0.3333, 0.5, 0.1272], ["N", 0.5, 0.8333, 0.1272], ["N", 0.5, 0.3333, 0.1272], ["N", 0.6667, 0.6667, 0.1272], ["N", 0.8333, 1.0, 0.1272], ["N", 0.6667, 0.1667, 0.1272], ["N", 0.8333, 0.5, 0.1272], ["N", 0.0, 0.8333, 0.1272], ["N", 1.0, 0.3333, 0.1272], ["Ga", 0.1667, 0.6667, 0.1699], ["Ga", 0.3333, 1.0, 0.1699], ["Ga", 0.1667, 0.1667, 0.1699], ["Ga", 0.3333, 0.5, 0.1699], ["Ga", 0.5, 0.8333, 0.1699], ["Ga", 0.5, 0.3333, 0.1699], ["Ga", 0.6667, 0.6667, 0.1699], ["Ga", 0.8333, 1.0, 0.1699], ["Ga", 0.6667, 0.1667, 0.1699], ["Ga", 0.8333, 0.5, 0.1699], ["Ga", 0.0, 0.8333, 0.1699], ["Ga", 1.0, 0.3333, 0.1699], ["N", 0.0, 0.5, 0.1838], ["N", 0.1667, 0.8333, 0.1838], ["N", 0.0, 0.0, 0.1838], ["N", 0.1667, 0.3333, 0.1838], ["N", 0.3333, 0.6667, 0.1838], ["N", 0.3333, 0.1667, 0.1838], ["N", 0.5, 0.5, 0.1838], ["N", 0.6667, 0.8333, 0.1838], ["N", 0.5, 0.0, 0.1838], ["N", 0.6667, 0.3333, 0.1838], ["N", 0.8333, 0.6667, 0.1838], ["N", 0.8333, 0.1667, 0.1838], ["Ga", 0.0, 0.5, 0.2265], ["Ga", 0.1667, 0.8333, 0.2265], ["Ga", 0.0, 0.0, 0.2265], ["Ga", 0.1667, 0.3333, 0.2265], ["Ga", 0.3333, 0.6667, 0.2265], ["Ga", 0.3333, 0.1667, 0.2265], ["Ga", 0.5, 0.5, 0.2265], ["Ga", 0.6667, 0.8333, 0.2265], ["Ga", 0.5, 0.0, 0.2265], ["Ga", 0.6667, 0.3333, 0.2265], ["Ga", 0.8333, 0.6667, 0.2265], ["Ga", 0.8333, 0.1667, 0.2265], ["N", 0.1667, 0.6667, 0.2405], ["N", 0.3333, 1.0, 0.2405], ["N", 0.1667, 0.1667, 0.2405], ["N", 0.3333, 0.5, 0.2405], ["N", 0.5, 0.8333, 0.2405], ["N", 0.5, 0.3333, 0.2405], ["N", 0.6667, 0.6667, 0.2405], ["N", 0.8333, 1.0, 0.2405], ["N", 0.6667, 0.1667, 0.2405], ["N", 0.8333, 0.5, 0.2405], ["N", 0.0, 0.8333, 0.2405], ["N", 1.0, 0.3333, 0.2405], ["H", 0.3333, 1.0, 0.2627], ["H", 0.1667, 0.1667, 0.2627], ["H", 0.3333, 0.5, 0.2627], ["H", 0.5, 0.8333, 0.2627], ["H", 0.6667, 0.6667, 0.2627], ["H", 0.6667, 0.1667, 0.2627], ["H", 0.8333, 0.5, 0.2627], ["H", 0.0, 0.8333, 0.2627], ["H", 1.0, 0.3333, 0.2627], ["O", 0.488, 0.4998, 0.6506], ["Sc", 0.6963, 0.7295, 0.863], ["O", 0.1651, 0.3315, 0.6501], ["Nd", 0.8427, 0.4058, 0.676], ["O", 0.5331, 0.7061, 0.7674], ["Nd", 0.5043, 0.346, 0.6809], ["O", 0.5081, 0.1623, 0.7625], ["O", 0.057, 0.0839, 0.8283], ["O", 0.4946, 0.0105, 0.9565], ["O", 0.9126, 0.3642, 0.8734], ["O", 0.5427, 0.4522, 0.7715], ["O", 0.277, 0.4456, 0.7719], ["Sc", 0.3297, 0.3513, 0.74], ["O", 0.2003, 0.3637, 0.7094], ["O", 0.9432, 0.0903, 0.7125], ["O", 0.1335, 0.626, 0.7782], ["Sc", 0.0239, 0.8432, 0.941], ["Sc", 0.5056, 0.661, 0.6748], ["O", 0.1319, 0.864, 0.9031], ["O", 0.8361, 0.9102, 0.7697], ["O", 0.1378, 0.5927, 0.8377], ["Sc", 0.4448, 0.5352, 0.7992], ["O", 0.8218, 0.6249, 0.6519], ["O", 0.7287, 0.102, 0.9002], ["O", 0.3238, 0.3676, 0.8305], ["Sc", 0.9924, 0.4715, 0.8049], ["O", 0.5786, 0.3496, 0.831], ["O", 0.4484, 0.9165, 0.83], ["Nd", 0.1807, 0.6682, 0.9316], ["O", 0.3335, 0.6601, 0.9625], ["O", 0.7176, 0.4552, 0.7158], ["O", 0.1255, 0.1826, 0.7611], ["O", 0.666, 0.8127, 0.6537], ["Sc", 0.1537, 0.2566, 0.8027], ["Nd", 0.9969, 0.2981, 0.7398], ["Sc", 0.3173, 0.0074, 0.7465], ["O", 0.0187, 0.4883, 0.9609], ["O", 0.0134, 0.0059, 0.9581], ["Sc", 0.7009, 0.5101, 0.8031], ["O", 0.632, 0.3534, 0.8919], ["Nd", 0.6846, 0.6584, 0.7409], ["Sc", 0.2662, 0.7619, 0.8118], ["O", 0.9265, 0.8077, 0.713], ["O", 0.5121, 0.5444, 0.8785], ["O", 0.7278, 0.7591, 0.9069], ["O", 0.041, 0.5084, 0.649], ["Sc", 0.6891, 0.3039, 0.7441], ["O", 0.8974, 0.785, 0.8557], ["Nd", 0.1756, 0.2581, 0.9341], ["Sc", 0.4648, 0.3456, 0.8677], ["Nd", 0.1591, 0.0346, 0.8705], ["O", 0.8619, 0.3912, 0.7679], ["O", 0.887, 0.185, 0.9593], ["Sc", 0.7346, 0.3371, 0.8557], ["O", 0.8559, 0.5083, 0.8285], ["O", 0.8456, 0.2003, 0.6526], ["O", 0.3155, 0.2475, 0.8989], ["Nd", 0.6098, 0.8777, 0.8024], ["O", 0.4849, 0.5268, 0.7112], ["O", 0.6925, 0.903, 0.8515], ["O", 0.6422, 0.8198, 0.961], ["O", 0.3336, 0.6548, 0.6542], ["Nd", 0.5173, 0.9636, 0.876], ["O", 0.8467, 0.649, 0.7742], ["O", 0.9701, 0.9762, 0.6514], ["O", 0.6575, 0.6528, 0.8185], ["O", 0.373, 0.7377, 0.8937], ["Nd", 0.0134, 0.667, 0.7406], ["O", 0.0661, 0.5125, 0.7101], ["Nd", 0.46, 0.1159, 0.8137], ["O", 0.387, 0.8793, 0.7746], ["O", 0.3148, 0.1791, 0.9604], ["Nd", 0.7293, 0.0191, 0.6832], ["Nd", 0.2804, 0.5255, 0.8635], ["O", 0.6731, 0.3366, 0.9562], ["Nd", 0.8647, 0.3379, 0.926], ["O", 0.9265, 0.5822, 0.9135], ["Nd", 0.8906, 0.1495, 0.857], ["Nd", 0.4622, 0.1599, 0.931], ["Nd", 0.8065, 0.9809, 0.9308], ["Nd", 0.3435, 0.6904, 0.7444], ["O", 0.1642, 0.8283, 0.9626], ["O", 0.1655, 0.8624, 0.829], ["O", 0.8521, 0.6989, 0.9615], ["Sc", 0.9489, 0.8016, 0.6691], ["O", 0.4955, 0.4878, 0.9575], ["O", 0.6838, 0.159, 0.8359], ["O", 0.6458, 0.3186, 0.6497], ["O", 0.1948, 0.456, 0.9117], ["Sc", 0.9929, 0.9874, 0.7428], ["Nd", 0.1429, 0.1569, 0.6795], ["Nd", 0.4815, 0.6544, 0.9291], ["O", 0.5367, 0.0028, 0.6519], ["O", 0.3271, 0.1583, 0.6531], ["Nd", 0.3359, 0.8685, 0.6741], ["O", 0.4016, 0.6684, 0.8198], ["O", 0.2552, 0.841, 0.7209], ["Sc", 0.1706, 0.4818, 0.6745], ["O", 0.3222, 0.1768, 0.7193], ["O", 0.1293, 0.8254, 0.6524], ["O", 0.0072, 0.3011, 0.8109], ["O", 0.4962, 0.8033, 0.7029], ["Nd", 0.9632, 0.8536, 0.8066], ["O", 0.769, 0.2232, 0.7159], ["Nd", 0.012, 0.6646, 0.8672], ["O", 0.1217, 0.9194, 0.7626], ["O", 0.4056, 0.1131, 0.8646], ["O", 0.0141, 0.11, 0.897], ["Nd", 0.7051, 0.5428, 0.9277]]}, "structure_after_r2scan": {"lattice_angstrom": [[9.567, 5.524, 0.0], [-9.567, 5.524, 0.0], [0.0, 0.0, 45.866]], "sites_fractional": [["Ga", 0.002, 0.4997, 0.6101], ["Ga", 0.16, 0.8322, 0.6122], ["Ga", 0.993, 0.995, 0.6116], ["Ga", 0.1636, 0.3311, 0.61], ["Ga", 0.3312, 0.6636, 0.6117], ["Ga", 0.3305, 0.1653, 0.6133], ["Ga", 0.4967, 0.4984, 0.611], ["Ga", 0.6668, 0.8305, 0.6138], ["Ga", 0.5059, 0.003, 0.6133], ["Ga", 0.6597, 0.3288, 0.6107], ["Ga", 0.8266, 0.6554, 0.6125], ["Ga", 0.8339, 0.1727, 0.6136], ["N", 0.1685, 0.6698, 0.5979], ["N", 0.3332, 0.9982, 0.5996], ["N", 0.1621, 0.1617, 0.598], ["N", 0.3306, 0.4995, 0.5973], ["N", 0.4993, 0.8309, 0.5992], ["N", 0.4945, 0.3313, 0.5973], ["N", 0.6659, 0.6652, 0.5982], ["N", 0.8288, 0.001, 0.5991], ["N", 0.6663, 0.1659, 0.5975], ["N", 0.8314, 0.4944, 0.5975], ["N", 0.9929, 0.8276, 0.598], ["N", 0.9986, 0.3321, 0.5967], ["Ga", 0.1675, 0.6676, 0.5552], ["Ga", 0.3339, 0.0001, 0.5562], ["Ga", 0.1663, 0.1657, 0.5554], ["Ga", 0.3332, 0.5002, 0.5549], ["Ga", 0.5003, 0.8333, 0.556], ["Ga", 0.499, 0.3329, 0.5551], ["Ga", 0.6671, 0.6671, 0.5556], ["Ga", 0.8323, 0.0005, 0.556], ["Ga", 0.6669, 0.1664, 0.5553], ["Ga", 0.8329, 0.4994, 0.5551], ["Ga", 0.9989, 0.8324, 0.5554], ["Ga", 0.9991, 0.3325, 0.5548], ["N", 0.0, 0.5, 0.5412], ["N", 0.1667, 0.8333, 0.5412], ["N", 0.0, 0.0, 0.5412], ["N", 0.1667, 0.3333, 0.5412], ["N", 0.3333, 0.6667, 0.5412], ["N", 0.3333, 0.1667, 0.5412], ["N", 0.5, 0.5, 0.5412], ["N", 0.6667, 0.8333, 0.5412], ["N", 0.5, 0.0, 0.5412], ["N", 0.6667, 0.3333, 0.5412], ["N", 0.8333, 0.6667, 0.5412], ["N", 0.8333, 0.1667, 0.5412], ["Ga", 0.0, 0.5, 0.4985], ["Ga", 0.1667, 0.8333, 0.4985], ["Ga", 0.0, 0.0, 0.4985], ["Ga", 0.1667, 0.3333, 0.4985], ["Ga", 0.3333, 0.6667, 0.4985], ["Ga", 0.3333, 0.1667, 0.4985], ["Ga", 0.5, 0.5, 0.4985], ["Ga", 0.6667, 0.8333, 0.4985], ["Ga", 0.5, 0.0, 0.4985], ["Ga", 0.6667, 0.3333, 0.4985], ["Ga", 0.8333, 0.6667, 0.4985], ["Ga", 0.8333, 0.1667, 0.4985], ["N", 0.1667, 0.6667, 0.4845], ["N", 0.3333, 1.0, 0.4845], ["N", 0.1667, 0.1667, 0.4845], ["N", 0.3333, 0.5, 0.4845], ["N", 0.5, 0.8333, 0.4845], ["N", 0.5, 0.3333, 0.4845], ["N", 0.6667, 0.6667, 0.4845], ["N", 0.8333, 1.0, 0.4845], ["N", 0.6667, 0.1667, 0.4845], ["N", 0.8333, 0.5, 0.4845], ["N", 0.0, 0.8333, 0.4845], ["N", 1.0, 0.3333, 0.4845], ["Ga", 0.1667, 0.6667, 0.4419], ["Ga", 0.3333, 1.0, 0.4419], ["Ga", 0.1667, 0.1667, 0.4419], ["Ga", 0.3333, 0.5, 0.4419], ["Ga", 0.5, 0.8333, 0.4419], ["Ga", 0.5, 0.3333, 0.4419], ["Ga", 0.6667, 0.6667, 0.4419], ["Ga", 0.8333, 1.0, 0.4419], ["Ga", 0.6667, 0.1667, 0.4419], ["Ga", 0.8333, 0.5, 0.4419], ["Ga", 0.0, 0.8333, 0.4419], ["Ga", 1.0, 0.3333, 0.4419], ["N", 0.0, 0.5, 0.4279], ["N", 0.1667, 0.8333, 0.4279], ["N", 0.0, 0.0, 0.4279], ["N", 0.1667, 0.3333, 0.4279], ["N", 0.3333, 0.6667, 0.4279], ["N", 0.3333, 0.1667, 0.4279], ["N", 0.5, 0.5, 0.4279], ["N", 0.6667, 0.8333, 0.4279], ["N", 0.5, 0.0, 0.4279], ["N", 0.6667, 0.3333, 0.4279], ["N", 0.8333, 0.6667, 0.4279], ["N", 0.8333, 0.1667, 0.4279], ["Ga", 0.0, 0.5, 0.3852], ["Ga", 0.1667, 0.8333, 0.3852], ["Ga", 0.0, 0.0, 0.3852], ["Ga", 0.1667, 0.3333, 0.3852], ["Ga", 0.3333, 0.6667, 0.3852], ["Ga", 0.3333, 0.1667, 0.3852], ["Ga", 0.5, 0.5, 0.3852], ["Ga", 0.6667, 0.8333, 0.3852], ["Ga", 0.5, 0.0, 0.3852], ["Ga", 0.6667, 0.3333, 0.3852], ["Ga", 0.8333, 0.6667, 0.3852], ["Ga", 0.8333, 0.1667, 0.3852], ["N", 0.1667, 0.6667, 0.3713], ["N", 0.3333, 1.0, 0.3713], ["N", 0.1667, 0.1667, 0.3713], ["N", 0.3333, 0.5, 0.3713], ["N", 0.5, 0.8333, 0.3713], ["N", 0.5, 0.3333, 0.3713], ["N", 0.6667, 0.6667, 0.3713], ["N", 0.8333, 1.0, 0.3713], ["N", 0.6667, 0.1667, 0.3713], ["N", 0.8333, 0.5, 0.3713], ["N", 0.0, 0.8333, 0.3713], ["N", 1.0, 0.3333, 0.3713], ["H", 0.3333, 1.0, 0.349], ["H", 0.1667, 0.1667, 0.349], ["H", 0.3333, 0.5, 0.349], ["H", 0.5, 0.8333, 0.349], ["H", 0.6667, 0.6667, 0.349], ["H", 0.6667, 0.1667, 0.349], ["H", 0.8333, 0.5, 0.349], ["H", 0.0, 0.8333, 0.349], ["H", 1.0, 0.3333, 0.349], ["Ga", 0.0058, 0.5033, 0.999], ["Ga", 0.1699, 0.8347, 0.0012], ["Ga", 0.0014, 0.9989, 0.998], ["Ga", 0.168, 0.337, 0.0091], ["Ga", 0.3374, 0.6722, 0.0013], ["Ga", 0.3348, 0.1694, 0.9993], ["Ga", 0.5057, 0.5002, 0.9974], ["Ga", 0.6644, 0.8336, 0.9996], ["Ga", 0.5016, 0.0017, 0.996], ["Ga", 0.6717, 0.3353, 0.9975], ["Ga", 0.8371, 0.6713, 0.0009], ["Ga", 0.8411, 0.1694, 0.9982], ["N", 0.1688, 0.6674, 0.0148], ["N", 0.3368, 0.0042, 0.0133], ["N", 0.1661, 0.167, 0.0138], ["N", 0.3396, 0.5024, 0.0137], ["N", 0.5021, 0.8396, 0.0143], ["N", 0.5047, 0.3348, 0.0129], ["N", 0.6666, 0.6671, 0.0137], ["N", 0.8365, 0.0007, 0.0129], ["N", 0.6722, 0.1687, 0.0117], ["N", 0.8368, 0.5013, 0.0129], ["N", 0.0042, 0.8381, 0.0146], ["N", 0.0008, 0.3358, 0.0152], ["Ga", 0.1664, 0.6666, 0.0568], ["Ga", 0.3348, 0.0005, 0.0558], ["Ga", 0.1663, 0.1638, 0.0572], ["Ga", 0.3372, 0.5029, 0.0572], ["Ga", 0.5011, 0.8359, 0.0563], ["Ga", 0.5015, 0.334, 0.0556], ["Ga", 0.6665, 0.6669, 0.0561], ["Ga", 0.8338, 0.0, 0.0556], ["Ga", 0.6667, 0.1666, 0.055], ["Ga", 0.8333, 0.4997, 0.0558], ["Ga", 0.0005, 0.8341, 0.0566], ["Ga", 0.9972, 0.3335, 0.0576], ["N", 0.0, 0.5, 0.0706], ["N", 0.1667, 0.8333, 0.0706], ["N", 0.0, 0.0, 0.0706], ["N", 0.1667, 0.3333, 0.0706], ["N", 0.3333, 0.6667, 0.0706], ["N", 0.3333, 0.1667, 0.0706], ["N", 0.5, 0.5, 0.0706], ["N", 0.6667, 0.8333, 0.0706], ["N", 0.5, 0.0, 0.0706], ["N", 0.6667, 0.3333, 0.0706], ["N", 0.8333, 0.6667, 0.0706], ["N", 0.8333, 0.1667, 0.0706], ["Ga", 0.0, 0.5, 0.1132], ["Ga", 0.1667, 0.8333, 0.1132], ["Ga", 0.0, 0.0, 0.1132], ["Ga", 0.1667, 0.3333, 0.1132], ["Ga", 0.3333, 0.6667, 0.1132], ["Ga", 0.3333, 0.1667, 0.1132], ["Ga", 0.5, 0.5, 0.1132], ["Ga", 0.6667, 0.8333, 0.1132], ["Ga", 0.5, 0.0, 0.1132], ["Ga", 0.6667, 0.3333, 0.1132], ["Ga", 0.8333, 0.6667, 0.1132], ["Ga", 0.8333, 0.1667, 0.1132], ["N", 0.1667, 0.6667, 0.1272], ["N", 0.3333, 1.0, 0.1272], ["N", 0.1667, 0.1667, 0.1272], ["N", 0.3333, 0.5, 0.1272], ["N", 0.5, 0.8333, 0.1272], ["N", 0.5, 0.3333, 0.1272], ["N", 0.6667, 0.6667, 0.1272], ["N", 0.8333, 1.0, 0.1272], ["N", 0.6667, 0.1667, 0.1272], ["N", 0.8333, 0.5, 0.1272], ["N", 0.0, 0.8333, 0.1272], ["N", 1.0, 0.3333, 0.1272], ["Ga", 0.1667, 0.6667, 0.1699], ["Ga", 0.3333, 1.0, 0.1699], ["Ga", 0.1667, 0.1667, 0.1699], ["Ga", 0.3333, 0.5, 0.1699], ["Ga", 0.5, 0.8333, 0.1699], ["Ga", 0.5, 0.3333, 0.1699], ["Ga", 0.6667, 0.6667, 0.1699], ["Ga", 0.8333, 1.0, 0.1699], ["Ga", 0.6667, 0.1667, 0.1699], ["Ga", 0.8333, 0.5, 0.1699], ["Ga", 0.0, 0.8333, 0.1699], ["Ga", 1.0, 0.3333, 0.1699], ["N", 0.0, 0.5, 0.1838], ["N", 0.1667, 0.8333, 0.1838], ["N", 0.0, 0.0, 0.1838], ["N", 0.1667, 0.3333, 0.1838], ["N", 0.3333, 0.6667, 0.1838], ["N", 0.3333, 0.1667, 0.1838], ["N", 0.5, 0.5, 0.1838], ["N", 0.6667, 0.8333, 0.1838], ["N", 0.5, 0.0, 0.1838], ["N", 0.6667, 0.3333, 0.1838], ["N", 0.8333, 0.6667, 0.1838], ["N", 0.8333, 0.1667, 0.1838], ["Ga", 0.0, 0.5, 0.2265], ["Ga", 0.1667, 0.8333, 0.2265], ["Ga", 0.0, 0.0, 0.2265], ["Ga", 0.1667, 0.3333, 0.2265], ["Ga", 0.3333, 0.6667, 0.2265], ["Ga", 0.3333, 0.1667, 0.2265], ["Ga", 0.5, 0.5, 0.2265], ["Ga", 0.6667, 0.8333, 0.2265], ["Ga", 0.5, 0.0, 0.2265], ["Ga", 0.6667, 0.3333, 0.2265], ["Ga", 0.8333, 0.6667, 0.2265], ["Ga", 0.8333, 0.1667, 0.2265], ["N", 0.1667, 0.6667, 0.2405], ["N", 0.3333, 1.0, 0.2405], ["N", 0.1667, 0.1667, 0.2405], ["N", 0.3333, 0.5, 0.2405], ["N", 0.5, 0.8333, 0.2405], ["N", 0.5, 0.3333, 0.2405], ["N", 0.6667, 0.6667, 0.2405], ["N", 0.8333, 1.0, 0.2405], ["N", 0.6667, 0.1667, 0.2405], ["N", 0.8333, 0.5, 0.2405], ["N", 0.0, 0.8333, 0.2405], ["N", 1.0, 0.3333, 0.2405], ["H", 0.3333, 1.0, 0.2627], ["H", 0.1667, 0.1667, 0.2627], ["H", 0.3333, 0.5, 0.2627], ["H", 0.5, 0.8333, 0.2627], ["H", 0.6667, 0.6667, 0.2627], ["H", 0.6667, 0.1667, 0.2627], ["H", 0.8333, 0.5, 0.2627], ["H", 0.0, 0.8333, 0.2627], ["H", 1.0, 0.3333, 0.2627], ["O", 0.4878, 0.5063, 0.6509], ["Sc", 0.7174, 0.7407, 0.8647], ["O", 0.1592, 0.3362, 0.65], ["Nd", 0.8303, 0.3984, 0.6775], ["O", 0.5463, 0.7027, 0.7678], ["Nd", 0.4975, 0.3503, 0.681], ["O", 0.5038, 0.1645, 0.7636], ["O", 0.0708, 0.0882, 0.8286], ["O", 0.494, 0.0202, 0.9567], ["O", 0.9301, 0.3721, 0.8769], ["O", 0.5755, 0.4605, 0.7743], ["O", 0.2921, 0.4497, 0.7732], ["Sc", 0.3116, 0.3489, 0.7376], ["O", 0.1848, 0.3684, 0.7093], ["O", 0.9311, 0.082, 0.7124], ["O", 0.1485, 0.6292, 0.7786], ["Sc", 0.0183, 0.829, 0.9383], ["Sc", 0.5041, 0.6634, 0.6757], ["O", 0.1459, 0.867, 0.902], ["O", 0.8446, 0.9135, 0.7727], ["O", 0.1557, 0.5998, 0.839], ["Sc", 0.4596, 0.5342, 0.7997], ["O", 0.8267, 0.631, 0.6528], ["O", 0.7395, 0.1084, 0.9008], ["O", 0.3388, 0.3736, 0.8319], ["Sc", 0.0083, 0.4772, 0.8061], ["O", 0.5987, 0.3591, 0.8329], ["O", 0.4719, 0.923, 0.829], ["Nd", 0.1878, 0.6665, 0.9309], ["O", 0.3427, 0.673, 0.962], ["O", 0.7104, 0.4542, 0.716], ["O", 0.1157, 0.1908, 0.7606], ["O", 0.6628, 0.8202, 0.6547], ["Sc", 0.1633, 0.2623, 0.8035], ["Nd", 0.9803, 0.2919, 0.7385], ["Sc", 0.3242, 0.9881, 0.7509], ["O", 0.0261, 0.4882, 0.9599], ["O", 0.0141, 1.0, 0.9569], ["Sc", 0.7238, 0.526, 0.8058], ["O", 0.6444, 0.3539, 0.8941], ["Nd", 0.692, 0.6489, 0.7419], ["Sc", 0.2838, 0.7681, 0.8133], ["O", 0.9295, 0.8016, 0.7152], ["O", 0.5314, 0.55, 0.8804], ["O", 0.7446, 0.7665, 0.9087], ["O", 0.026, 0.5058, 0.6498], ["Sc", 0.6857, 0.3117, 0.7461], ["O", 0.9152, 0.7914, 0.8558], ["Nd", 0.1838, 0.2568, 0.9313], ["Sc", 0.4773, 0.3516, 0.8677], ["Nd", 0.1757, 0.0367, 0.8698], ["O", 0.8664, 0.3899, 0.7691], ["O", 0.8889, 0.1881, 0.959], ["Sc", 0.7541, 0.346, 0.8581], ["O", 0.8758, 0.5156, 0.8305], ["O", 0.8381, 0.1985, 0.6537], ["O", 0.3254, 0.2439, 0.8979], ["Nd", 0.6275, 0.8661, 0.8046], ["O", 0.4812, 0.5297, 0.7122], ["O", 0.7136, 0.9138, 0.8531], ["O", 0.6502, 0.8358, 0.9602], ["O", 0.3276, 0.6543, 0.6551], ["Nd", 0.5333, 0.9706, 0.8756], ["O", 0.8644, 0.6573, 0.776], ["O", 0.9767, 0.9742, 0.6521], ["O", 0.673, 0.6671, 0.8201], ["O", 0.3877, 0.747, 0.893], ["Nd", 0.0219, 0.6674, 0.742], ["O", 0.0422, 0.5029, 0.7104], ["Nd", 0.4946, 0.1287, 0.8154], ["O", 0.3971, 0.8799, 0.7746], ["O", 0.321, 0.1912, 0.96], ["Nd", 0.719, 0.0202, 0.6844], ["Nd", 0.3, 0.5355, 0.8639], ["O", 0.6764, 0.3422, 0.956], ["Nd", 0.8585, 0.3384, 0.9272], ["O", 0.9368, 0.5983, 0.9138], ["Nd", 0.9051, 0.1559, 0.8582], ["Nd", 0.4696, 0.1721, 0.9306], ["Nd", 0.8195, 0.9895, 0.9305], ["Nd", 0.3557, 0.688, 0.7466], ["O", 0.158, 0.8178, 0.9615], ["O", 0.1808, 0.8676, 0.8299], ["O", 0.8512, 0.6927, 0.9617], ["Sc", 0.9581, 0.8028, 0.6708], ["O", 0.5118, 0.5022, 0.957], ["O", 0.7045, 0.1705, 0.8374], ["O", 0.6402, 0.3226, 0.6503], ["O", 0.2345, 0.4712, 0.9127], ["Sc", 0.9921, 0.9882, 0.7436], ["Nd", 0.1361, 0.1634, 0.6791], ["Nd", 0.4904, 0.6641, 0.9294], ["O", 0.5276, 0.0041, 0.6536], ["O", 0.3211, 0.1732, 0.653], ["Nd", 0.3334, 0.8557, 0.676], ["O", 0.4171, 0.6699, 0.8204], ["O", 0.2531, 0.8283, 0.7227], ["Sc", 0.157, 0.4818, 0.6744], ["O", 0.3136, 0.194, 0.7153], ["O", 0.138, 0.8275, 0.653], ["O", 0.0249, 0.311, 0.8156], ["O", 0.4944, 0.8048, 0.704], ["Nd", 0.9812, 0.8632, 0.8073], ["O", 0.7554, 0.2197, 0.7167], ["Nd", 0.0296, 0.6742, 0.8673], ["O", 0.1298, 0.9273, 0.764], ["O", 0.4223, 0.1135, 0.8651], ["O", 0.0244, 0.1121, 0.8962], ["Nd", 0.7083, 0.5464, 0.927]]}, "definitions": "The barrier for holes is the channel's valence edge less the insulator's, and that for electrons is the insulator's conduction edge less the channel's. By our own rule, the glass's valence edge passes over one filled level for every 20 anions, which in oxides usually puts it 0.2 to 0.7 eV under the highest, and with nitrogen can put it further. Its conduction edge passes over up to as many empty levels that are spread over fewer than ten atoms.", "run_times": ["r²SCAN and HSE06 on the channel's crystal in our DFT code (4 atoms): 11 s on 16 vCPUs (Intel Xeon).", "melt, quench and vibrations of the glass with PET-MAD, 6 runs (100 atoms): 854 to 1,808 s each on 4 vCPUs (AMD EPYC, Intel Xeon).", "r²SCAN relaxation of the glass in our DFT code, 6 runs (100 atoms): 264 to 701 s each on 16 vCPUs (AMD EPYC, Intel Xeon).", "levels of the glass in our DFT code, once with HSE06 and twice with dielectric-dependent PBE0, 6 runs (100 atoms): 231 to 474 s each on 16 vCPUs (AMD EPYC, Intel Xeon).", "melt and quench of the insulator on the channel with PET-MAD, 10 runs (277 atoms): 620 to 1,529 s each on 16 vCPUs (AMD EPYC, Intel Xeon).", "r²SCAN relaxation of the stack in our DFT code, 10 runs (367 atoms): 399 to 919 s each on 16 vCPUs (AMD EPYC, Intel Xeon)."]}